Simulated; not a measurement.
{"formula": "CaIn2", "space_group": "P6_3/mmc", "property": "plasma frequency and Fermi velocity", "method": {"name": "r²SCAN", "program": "The DFT code and BoltzTraP2 26.3.1", "known_error": "In our tests on 28 metals, its plasma frequencies missed the measured ones by 13% in the median and were mostly too high, most of all in the magnets Fe and FeSn, at 1.7 and 2.6 times the measured."}, "notes": ["BoltzTraP2 interpolated the bands from 675 irreducible k-points. The sums over the Fermi surface are at 300 K, without spin–orbit coupling. The plasma frequency is Drude's, unscreened. All electrons are taken to have one mean free path λ, which isn't calculated. Correlations that make electrons heavier are left out."], "caution": "The crystal's structure or ground state is in some doubt; see the notes after the results.", "values": {"plasma_frequency_eV": 2.04, "rms_fermi_velocity_1e5_m_per_s": 6.02, "resistivity_times_mean_free_path_1e-16_ohm_m2": 75.4, "lowest_plasma_frequency_eV": 1.52, "highest_plasma_frequency_eV": 2.26, "resistivity_times_mean_free_path_along_best_axis_1e-16_ohm_m2": 61.8, "resistivity_times_mean_free_path_along_worst_axis_1e-16_ohm_m2": 135}, "structure": {"cell": {"a": 4.899, "c": 7.802}, "sites": [["Ca", "2b", 0, 0, 0.25], ["In", "4f", "1/3", "2/3", 0.0497]], "relaxed_in": "r²SCAN", "starting_structure": "a calculated one from the Materials Project"}, "ground_state": {"method": "r²SCAN", "program": "dft", "energy_above_hull_meV_per_atom": 0, "magnetic_order": "none"}, "notes_on_the_results": {"notes": ["The plasma frequency is 2.26 eV in the ab plane and 1.52 along c, with a root mean square of 2.04.", "The resistivity times λ is 61.8 × 10⁻¹⁶ Ω m² in the ab plane and 135 along c, with a harmonic mean of 75.4.", "The remaining notes are on the crystal's structure and ground state.", "Learned potentials relaxed some other structures of this formula and put them higher, and DFT didn't calculate them, so one may still be lower."]}, "run_times": {"this_property": ["r²SCAN single point with band energies, 2 runs (6 atoms, 320 k-points): 7 s (bands at 56 k-points) and 13 s (bands at 120 k-points) on 4 vCPUs (AMD EPYC).", "r²SCAN single point with band energies, 5 runs (6 atoms, 320 k-points): from 6 s (bands at 320 k-points) to 11 s (bands at 675 k-points) on 16 vCPUs, summing to 42 s.", "BoltzTraP2, band interpolation and Boltzmann transport, 4 runs (6 atoms): from 4 s (4 bands, 120 irreducible k-points) to 12 s (5 bands, 675 irreducible k-points) on 4 vCPUs (AMD EPYC), summing to 28 s.", "Together these used 14 vCPU-minutes."]}}